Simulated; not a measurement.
{"subject": "A step of wet etching: the Si–N bond of Si(NH₂)(OH)₂–NH₂, attacked in water by HO₂⁻, keeping its O–O bond, with 3 further water molecules", "context": "The cluster is a free molecule that stands for one site of silicon nitride, with no lattice to hold it. The etchant is met in the SC-1 clean. Clusters and etchants are crossed systematically, so this needn't be a workable etch, and one step's rate isn't a film's etch rate.", "cluster_smiles": "N[Si:1](O)(O)[NH2:2]", "etchant_smiles": "[O-:3]O", "numbered_atoms": "1 is the centre, 2 leaves it, and 3 or an atom like it attacks. Protons on N, O, S and halogens are free to move, so the names are of the starting forms.", "total_charge": -1, "method": {"search": "A learned potential (OrbMol-v2), with a correction for the solvent that we fitted to DFT, searched at random for the complexes, intermediates and saddles, with protons passing directly or by way of the other molecules. It kept only paths on which the named etchant breaks the named bond, though a water may bind the centre too, and which leave the cluster's other bonds whole. So an attack by another of the molecules, on another bond or on a capping group may be faster. Most of that search ran on a quicker network that we taught to copy the potential, which then refined the lowest. All structures are closed shells, so no path by way of radicals, or of the solid's own electrons and holes, was searched.", "structures_and_vibrations": "B3LYP-D4 in PySCF, in a C-PCM continuum of water with SMD's radii (but at least 2 Å for metals), then converged the lowest candidates, followed each saddle downhill to both its ends by relaxations in short steps, and gave the vibrations, by differences of its forces. Its basis is def2-SVP on H to F, and def2-TZVP on heavier atoms without the main groups' f functions, with diffuse functions on N, chalcogens and halogens. Every structure, vibration and energy here is from DFT or beyond. ", "energies": "Final energies are single points by PySCF, in the def2-TZVPD basis with density fitting, in SMD's continuum of water at 25 °C, with SMD18's radii for Br and I and at least 2 Å for each metal. Elements past Kr have def2's scalar-relativistic core potentials, and there is no other relativity, no spin–orbit coupling and no counterpoise correction. The second continuum is C-PCM, with 1.2 times the van der Waals radii (1.32 Å for H, and at least 2.4 Å for metals) and no surface tensions. The values in a vacuum are on the same structures. There most ions with two or more negative charges don't bind their last electrons, which only the basis holds in. CCSD(T) is a composite estimate of its basis limit in a vacuum, with ωB97M-V's solvation energy added: Hartree–Fock in quadruple zeta, MP2's correlation extrapolated from triple and quadruple zeta (both by PySCF), and Psi4's DLPNO-CCSD(T) less its local MP2 in triple zeta, with its normal cut-offs, but for a tight one on pairs and looser ones on triples. The bases are jun-cc-pV(n+d)Z for H, B to F and Al to Cl, cc-pwCVnZ for the d block, and aug-cc-pwCVnZ less its highest diffuse shell for the heavier p block, with core potentials from Cu on. The d block's outer cores and the heavier p block's d shells are correlated, and other cores are frozen. On 14 small reactions of ours, the local approximation was 0.014 eV (0.6% of their mean size) from canonical CCSD(T) on average, and at most 0.04 eV (3%), and bound every complex a little too weakly.", "charges_and_bond_orders": "Charges, Wiberg's bond orders (both in intrinsic atomic orbitals) and frontier levels are ωB97M-V's in SMD. Atoms are numbered by their lines in that point's own structure, and angles are in degrees.", "free_energies": "A free energy adds to each method's energy the zero-point and thermal terms of a rigid rotor and harmonic oscillator, with Grimme's free-rotor entropy for soft modes, at 1 mol/L. Each state is the lowest arrangement that was found for it, with no symmetry number or entropy of conformers, so values are for one bond. Changes of conformer and of hydrogen bonds, the moves of protons away from an intermediate's centre or within the reactants' and products' complexes, and a metal's uptake of water are all taken to be fast.", "barriers_and_rates": "The barrier is the largest rise in free energy along the path, from the separate reactants, their complex, or any intermediate that is reached before that rise's top. B3LYP-D4, with estimated thermal terms, judges which minima off the path are so reached. But where such a minimum seemed deep enough to raise the barrier, and its way in lay within about 30 kJ/mol of that top, ωB97M-V at 25 °C settles it for all methods. Every method's barrier is along the path that is lowest by ωB97M-V, which needn't be its own lowest. Rates are Eyring's, with no tunnelling or recrossing. The continuum is that of pure water at 25 °C at every temperature, which is a rough stand-in for a hot or concentrated bath, and its own entropy is counted in the energy. Bringing molecules together costs a gas's entropy here, so a barrier from the separate reactants probably grows too fast with temperature, by roughly 15 kJ/mol in 100 K, and these rates give no reliable activation energy."}, "known_errors": "These calculations missed their check against measurements, in every method. On 31 measured rates of molecules in water, ωB97M-V's barriers are 13 kJ/mol (17%) off on average, which is over a hundredfold in rate. It orders 49 of 53 clearly different pairs of molecules' rates rightly, but its differences are about as far off as the measured ones are large. Against 19 etch rates of Si, Ge and their compounds, each taken as one site's barrier, it's 27 kJ/mol (30%) off, and orders only 16 of 21 clear pairs rightly, so it doesn't predict selectivities. Its 22 activation energies are 30 kJ/mol (51%) too low on average. No molecule tested an oxidation, fluoride's attack on Si, or any bond of Si or Ge but Si–O, and nothing tested HfO₂, ZrO₂, a low-k film or any III–V compound but AlN. For Si–N bonds, ωB97M-V's barriers are 38 kJ/mol (40%) too low on average against six etch rates of silicon nitride, and they wrongly make it faster than silica in dilute HF. In our own tests, three new searches in place of the one, with an earlier and less thorough way of following them up, moved 102 barriers by 4 kJ/mol (6%) on average, 13 of them by over 10, and by at most 26. Converging and vibrating the structures again in a triple-zeta basis on every atom moved 21 smaller cases' barriers by 1.2 kJ/mol (1.4%) on average, and by at most 4. The forces leave out the grid's response. Adding it, on a finer grid, moved 34 structures' free energies by 0.3 kJ/mol on average (0.4% of a typical barrier), and by at most 3.", "separate_reactants": {"about": "The zero of every level is the cluster alone at 1 mol/L, and the etchant together with its waters at 1 mol/L, each in the continuum. The etchant's waters are arranged as in a further search, for forms with fewer hydrogen bonds, whose softer vibrations lower the free energy. ", "cluster": {"centre": "Si2", "centre's_charge": 1.85, "centre's_neighbours": [{"atoms": "Si2–N3", "group": "NH₂, which leaves", "length_ang": 1.702, "bond_order": 0.83, "charge": -1.07, "hydrogen_bonds_accepted": 0}, {"atoms": "Si2–N1", "group": "NH₂", "length_ang": 1.699, "bond_order": 0.83, "charge": -1.06, "hydrogen_bonds_accepted": 0, "angle_from_the_leaving_atom": 107}, {"atoms": "Si2–O4", "group": "OH", "length_ang": 1.661, "bond_order": 0.71, "charge": -0.93, "hydrogen_bonds_accepted": 0, "angle_from_the_leaving_atom": 106}, {"atoms": "Si2–O5", "group": "OH", "length_ang": 1.656, "bond_order": 0.71, "charge": -0.93, "hydrogen_bonds_accepted": 0, "angle_from_the_leaving_atom": 119}], "highest_filled_eV": -9.861, "lowest_empty_eV": 0.706}, "etchant_with_its_waters": {"molecules": "HO₂⁻ + 3 H₂O", "highest_filled_eV": -8.871, "imaginary_modes_counted_as_real_per_cm": ["54i"]}}, "mechanism": "associative: the centre takes a new group, and the bond breaks afterwards", "lowest_path_found": [{"point": "the reactants' complex", "molecules": "SiH₅N₂O₂⁻ + H₂O₂ + 3 H₂O", "free_energy_at_25_C_kJ_per_mol": {"ωB97M-V": 26.1, "PBE0-D3(BJ)": 17.2, "r²SCAN-D4": 11.3, "LC-ωPBE-D3(BJ)": 27.2, "CCSD(T)": 27.2, "ωB97M-V in C-PCM": 28.5}, "energy_without_thermal_terms_by_ωB97M-V_kJ_per_mol": -59.0, "centre": "Si2", "centre's_charge": 1.78, "centre's_neighbours": [{"atoms": "Si2–N5", "group": "NH₃, which leaves", "length_ang": 1.901, "bond_order": 0.45, "charge": -0.79, "hydrogen_bonds_accepted": 0}, {"atoms": "Si2–N1", "group": "NH₂", "length_ang": 1.714, "bond_order": 0.79, "charge": -1.07, "hydrogen_bonds_accepted": 0, "angle_from_the_leaving_atom": 106}, {"atoms": "Si2–O3", "group": "O", "length_ang": 1.594, "bond_order": 0.94, "charge": -1.1, "hydrogen_bonds_accepted": 2, "angle_from_the_leaving_atom": 103}, {"atoms": "Si2–O4", "group": "O", "length_ang": 1.595, "bond_order": 0.94, "charge": -1.1, "hydrogen_bonds_accepted": 2, "angle_from_the_leaving_atom": 101}]}, {"point": "saddle 1", "what": "Between the two ends of its descents, Si2–O6 forms.", "unstable_mode_per_cm": "55i", "that_mode_mostly_changes": ["Si2–O6"], "free_energy_at_25_C_kJ_per_mol": {"ωB97M-V": 44.5, "PBE0-D3(BJ)": 45.9, "r²SCAN-D4": 37.7, "LC-ωPBE-D3(BJ)": 51.5, "CCSD(T)": 48.0, "ωB97M-V in C-PCM": 43.3}, "energy_without_thermal_terms_by_ωB97M-V_kJ_per_mol": -24.7, "centre": "Si2", "centre's_charge": 1.83, "centre's_neighbours": [{"atoms": "Si2–N5", "group": "NH₂, which leaves", "length_ang": 1.748, "bond_order": 0.72, "charge": -1.02, "hydrogen_bonds_accepted": 1}, {"atoms": "Si2–N1", "group": "NH₂", "length_ang": 1.712, "bond_order": 0.8, "charge": -1.06, "hydrogen_bonds_accepted": 0, "angle_from_the_leaving_atom": 119}, {"atoms": "Si2–O3", "group": "OH", "length_ang": 1.672, "bond_order": 0.7, "charge": -0.93, "hydrogen_bonds_accepted": 0, "angle_from_the_leaving_atom": 105}, {"atoms": "Si2–O4", "group": "OH", "length_ang": 1.652, "bond_order": 0.74, "charge": -0.94, "hydrogen_bonds_accepted": 0, "angle_from_the_leaving_atom": 112}, {"atoms": "Si2–O6", "group": "O(O)", "length_ang": 2.679, "bond_order": 0.11, "charge": -0.57, "hydrogen_bonds_accepted": 2, "angle_from_the_leaving_atom": 77}]}, {"point": "intermediate 1", "what": "an adduct", "molecules": "SiH₇N₂O₄⁻ + 3 H₂O", "free_energy_at_25_C_kJ_per_mol": {"ωB97M-V": 29.1, "PBE0-D3(BJ)": 30.2, "r²SCAN-D4": 24.0, "LC-ωPBE-D3(BJ)": 34.9, "CCSD(T)": 28.6, "ωB97M-V in C-PCM": 27.7}, "energy_without_thermal_terms_by_ωB97M-V_kJ_per_mol": -60.4, "centre": "Si2", "centre's_charge": 1.78, "centre's_neighbours": [{"atoms": "Si2–N5", "group": "NH₂, which leaves", "length_ang": 1.762, "bond_order": 0.71, "charge": -1.0, "hydrogen_bonds_accepted": 1}, {"atoms": "Si2–N1", "group": "NH₂", "length_ang": 1.761, "bond_order": 0.72, "charge": -1.01, "hydrogen_bonds_accepted": 1, "angle_from_the_leaving_atom": 121}, {"atoms": "Si2–O3", "group": "OH", "length_ang": 1.754, "bond_order": 0.59, "charge": -0.97, "hydrogen_bonds_accepted": 0, "angle_from_the_leaving_atom": 90}, {"atoms": "Si2–O4", "group": "OH", "length_ang": 1.709, "bond_order": 0.66, "charge": -0.92, "hydrogen_bonds_accepted": 0, "angle_from_the_leaving_atom": 121}, {"atoms": "Si2–O6", "group": "O(O)", "length_ang": 1.867, "bond_order": 0.45, "charge": -0.55, "hydrogen_bonds_accepted": 1, "angle_from_the_leaving_atom": 85}]}, {"point": "saddle 2", "what": "Between the two ends of its descents, H14 moves from O4 to O8 and H19 moves from O8 to N5.", "unstable_mode_per_cm": "968i", "that_mode_mostly_changes": ["N5–H19", "O8–H19"], "free_energy_at_25_C_kJ_per_mol": {"ωB97M-V": 46.3, "PBE0-D3(BJ)": 40.2, "r²SCAN-D4": 31.7, "LC-ωPBE-D3(BJ)": 47.4, "CCSD(T)": 47.4, "ωB97M-V in C-PCM": 43.8}, "energy_without_thermal_terms_by_ωB97M-V_kJ_per_mol": -32.8, "centre": "Si2", "centre's_charge": 1.78, "centre's_neighbours": [{"atoms": "Si2–N5", "group": "NH₂, which leaves", "length_ang": 1.882, "bond_order": 0.55, "charge": -0.91, "hydrogen_bonds_accepted": 1}, {"atoms": "Si2–N1", "group": "NH₂", "length_ang": 1.758, "bond_order": 0.72, "charge": -1.01, "hydrogen_bonds_accepted": 1, "angle_from_the_leaving_atom": 92}, {"atoms": "Si2–O3", "group": "OH", "length_ang": 1.694, "bond_order": 0.69, "charge": -0.93, "hydrogen_bonds_accepted": 0, "angle_from_the_leaving_atom": 89}, {"atoms": "Si2–O4", "group": "OH", "length_ang": 1.691, "bond_order": 0.68, "charge": -0.93, "hydrogen_bonds_accepted": 0, "angle_from_the_leaving_atom": 94}, {"atoms": "Si2–O6", "group": "O(O)", "length_ang": 1.837, "bond_order": 0.49, "charge": -0.59, "hydrogen_bonds_accepted": 0, "angle_from_the_leaving_atom": 178}], "other_changing_bonds": [{"atoms": "N5–H19", "length_ang": 1.33, "bond_order": 0.41}, {"atoms": "O8–H19", "length_ang": 1.186, "bond_order": 0.46}]}, {"point": "intermediate 2", "what": "an adduct", "molecules": "SiH₇N₂O₄⁻ + 3 H₂O", "free_energy_at_25_C_kJ_per_mol": {"ωB97M-V": 11.9, "PBE0-D3(BJ)": 8.8, "r²SCAN-D4": 1.5, "LC-ωPBE-D3(BJ)": 12.8, "CCSD(T)": 12.9, "ωB97M-V in C-PCM": 17.5}, "energy_without_thermal_terms_by_ωB97M-V_kJ_per_mol": -72.4, "note": "It's the same molecule as intermediate 3, but for its conformer and any protons away from the centre, with a like group named as the one that leaves. So no saddle need be crossed between them.", "centre": "Si2", "centre's_charge": 1.77, "centre's_neighbours": [{"atoms": "Si2–N5", "group": "NH₃, which leaves", "length_ang": 2.033, "bond_order": 0.37, "charge": -0.76, "hydrogen_bonds_accepted": 0}, {"atoms": "Si2–N1", "group": "NH₂", "length_ang": 1.753, "bond_order": 0.73, "charge": -1.01, "hydrogen_bonds_accepted": 1, "angle_from_the_leaving_atom": 87}, {"atoms": "Si2–O3", "group": "OH", "length_ang": 1.695, "bond_order": 0.67, "charge": -0.93, "hydrogen_bonds_accepted": 0, "angle_from_the_leaving_atom": 85}, {"atoms": "Si2–O4", "group": "O", "length_ang": 1.623, "bond_order": 0.84, "charge": -1.06, "hydrogen_bonds_accepted": 3, "angle_from_the_leaving_atom": 90}, {"atoms": "Si2–O6", "group": "O(O)", "length_ang": 1.821, "bond_order": 0.51, "charge": -0.6, "hydrogen_bonds_accepted": 0, "angle_from_the_leaving_atom": 175}]}, {"point": "saddle 3", "what": "Between the two ends of its descents, Si2–N5 breaks.", "unstable_mode_per_cm": "82i", "that_mode_mostly_changes": ["Si2–N5"], "free_energy_at_25_C_kJ_per_mol": {"ωB97M-V": 22.0, "PBE0-D3(BJ)": 24.0, "r²SCAN-D4": 13.7, "LC-ωPBE-D3(BJ)": 30.6, "CCSD(T)": 25.2, "ωB97M-V in C-PCM": 21.4}, "energy_without_thermal_terms_by_ωB97M-V_kJ_per_mol": -57.3, "centre": "Si2", "centre's_charge": 1.8, "centre's_neighbours": [{"atoms": "Si2–N5", "group": "NH₃, which leaves", "length_ang": 2.597, "bond_order": 0.15, "charge": -0.82, "hydrogen_bonds_accepted": 0}, {"atoms": "Si2–N1", "group": "NH₂", "length_ang": 1.745, "bond_order": 0.73, "charge": -1.02, "hydrogen_bonds_accepted": 1, "angle_from_the_leaving_atom": 79}, {"atoms": "Si2–O3", "group": "OH", "length_ang": 1.676, "bond_order": 0.69, "charge": -0.93, "hydrogen_bonds_accepted": 0, "angle_from_the_leaving_atom": 78}, {"atoms": "Si2–O4", "group": "O", "length_ang": 1.593, "bond_order": 0.94, "charge": -1.07, "hydrogen_bonds_accepted": 2, "angle_from_the_leaving_atom": 83}, {"atoms": "Si2–O7", "group": "O(O)", "length_ang": 1.75, "bond_order": 0.58, "charge": -0.58, "hydrogen_bonds_accepted": 0, "angle_from_the_leaving_atom": 170}]}, {"point": "the products' complex", "molecules": "SiH₄NO₄⁻ + NH₃ + 3 H₂O", "free_energy_at_25_C_kJ_per_mol": {"ωB97M-V": -18.1, "PBE0-D3(BJ)": -21.8, "r²SCAN-D4": -31.4, "LC-ωPBE-D3(BJ)": -11.8, "CCSD(T)": -17.0, "ωB97M-V in C-PCM": -19.2}, "energy_without_thermal_terms_by_ωB97M-V_kJ_per_mol": -94.2, "centre": "Si2", "centre's_charge": 1.83, "centre's_neighbours": [{"atoms": "Si2–N5", "group": "NH₃, which leaves", "length_ang": 3.722, "bond_order": 0, "charge": -0.83, "hydrogen_bonds_accepted": 1}, {"atoms": "Si2–N1", "group": "NH₂", "length_ang": 1.738, "bond_order": 0.73, "charge": -1.03, "hydrogen_bonds_accepted": 1}, {"atoms": "Si2–O3", "group": "O", "length_ang": 1.585, "bond_order": 0.98, "charge": -1.1, "hydrogen_bonds_accepted": 2}, {"atoms": "Si2–O4", "group": "OH", "length_ang": 1.642, "bond_order": 0.75, "charge": -0.96, "hydrogen_bonds_accepted": 0}, {"atoms": "Si2–O6", "group": "O(O)", "length_ang": 1.714, "bond_order": 0.6, "charge": -0.59, "hydrogen_bonds_accepted": 0}], "imaginary_modes_counted_as_real_per_cm": ["45i"]}], "barrier": {"at_25_C_kJ_per_mol": {"ωB97M-V": 46.3, "PBE0-D3(BJ)": 45.9, "r²SCAN-D4": 37.7, "LC-ωPBE-D3(BJ)": 51.5, "CCSD(T)": 48.0, "ωB97M-V in C-PCM": 43.8}, "range_over_the_methods_kJ_per_mol": 13.8, "that_range_as_percent_of_ωB97M-V's_barrier": 30, "by_ωB97M-V_it_runs": "from the separate reactants to saddle 2", "its_parts_by_ωB97M-V_kJ_per_mol": {"energy_in_a_vacuum": -92.1, "the_continuum": 59.3, "zero_point_energy": 14.7, "thermal_enthalpy": -9.5, "minus_T_times_entropy": 73.9}, "the_same_rise_by_the_structures'_B3LYP-D4_kJ_per_mol": 58.2}, "rates": [{"celsius": 25, "barrier_by_ωB97M-V_kJ_per_mol": 46.3, "log10_of_the_rate_per_second_with_1_mol_per_L_of_etchant": {"ωB97M-V": 4.7, "PBE0-D3(BJ)": 4.7, "r²SCAN-D4": 6.2, "LC-ωPBE-D3(BJ)": 3.8, "CCSD(T)": 4.4, "ωB97M-V in C-PCM": 5.1}, "log10_of_the_dilute_rate_constant_from_the_separate_reactants_by_ωB97M-V_L_per_mol_s": 4.7}, {"celsius": 80, "barrier_by_ωB97M-V_kJ_per_mol": 59.3, "log10_of_the_rate_per_second_with_1_mol_per_L_of_etchant": {"ωB97M-V": 4.1, "PBE0-D3(BJ)": 4.4, "r²SCAN-D4": 5.7, "LC-ωPBE-D3(BJ)": 3.6, "CCSD(T)": 3.9, "ωB97M-V in C-PCM": 4.5}}], "another_path": {"mechanism": "associative: the centre takes a new group, and the bond breaks afterwards", "points": ["the reactants' complex", {"point": "saddle 4", "what": "Between the two ends of its descents, Si2–O6 forms.", "unstable_mode_per_cm": "86i", "that_mode_mostly_changes": ["Si2–O6"], "free_energy_at_25_C_kJ_per_mol": {"ωB97M-V": 54.5, "PBE0-D3(BJ)": 50.7, "r²SCAN-D4": 40.7, "LC-ωPBE-D3(BJ)": 56.4, "CCSD(T)": 59.3, "ωB97M-V in C-PCM": 60.9}, "energy_without_thermal_terms_by_ωB97M-V_kJ_per_mol": -18.4, "centre": "Si2", "centre's_charge": 1.79, "centre's_neighbours": [{"atoms": "Si2–N5", "group": "NH₂, which leaves", "length_ang": 1.715, "bond_order": 0.8, "charge": -1.06, "hydrogen_bonds_accepted": 0}, {"atoms": "Si2–N1", "group": "NH₃", "length_ang": 1.9, "bond_order": 0.47, "charge": -0.77, "hydrogen_bonds_accepted": 0, "angle_from_the_leaving_atom": 97}, {"atoms": "Si2–O3", "group": "OH", "length_ang": 1.653, "bond_order": 0.73, "charge": -0.95, "hydrogen_bonds_accepted": 0, "angle_from_the_leaving_atom": 118}, {"atoms": "Si2–O4", "group": "O", "length_ang": 1.584, "bond_order": 0.98, "charge": -1.09, "hydrogen_bonds_accepted": 2, "angle_from_the_leaving_atom": 119}, {"atoms": "Si2–O6", "group": "O(O)", "length_ang": 2.628, "bond_order": 0.13, "charge": -0.56, "hydrogen_bonds_accepted": 2, "angle_from_the_leaving_atom": 82}]}, {"point": "intermediate 3", "what": "an adduct", "molecules": "SiH₇N₂O₄⁻ + 3 H₂O", "free_energy_at_25_C_kJ_per_mol": {"ωB97M-V": 11.4, "PBE0-D3(BJ)": 8.1, "r²SCAN-D4": 0.9, "LC-ωPBE-D3(BJ)": 12.2, "CCSD(T)": 12.3, "ωB97M-V in C-PCM": 16.7}, "energy_without_thermal_terms_by_ωB97M-V_kJ_per_mol": -72.2, "note": "It's the same molecule as intermediate 2, but for its conformer and any protons away from the centre, with a like group named as the one that leaves. So no saddle need be crossed between them.", "centre": "Si2", "centre's_charge": 1.77, "centre's_neighbours": [{"atoms": "Si2–N5", "group": "NH₂, which leaves", "length_ang": 1.754, "bond_order": 0.73, "charge": -1.01, "hydrogen_bonds_accepted": 1}, {"atoms": "Si2–N1", "group": "NH₃", "length_ang": 2.031, "bond_order": 0.37, "charge": -0.76, "hydrogen_bonds_accepted": 0, "angle_from_the_leaving_atom": 87}, {"atoms": "Si2–O3", "group": "OH", "length_ang": 1.695, "bond_order": 0.67, "charge": -0.93, "hydrogen_bonds_accepted": 0, "angle_from_the_leaving_atom": 119}, {"atoms": "Si2–O4", "group": "O", "length_ang": 1.623, "bond_order": 0.84, "charge": -1.06, "hydrogen_bonds_accepted": 3, "angle_from_the_leaving_atom": 124}, {"atoms": "Si2–O6", "group": "O(O)", "length_ang": 1.821, "bond_order": 0.51, "charge": -0.6, "hydrogen_bonds_accepted": 0, "angle_from_the_leaving_atom": 89}]}, "intermediate 2", "saddle 3", "the products' complex"], "barrier_at_25_C_kJ_per_mol": {"ωB97M-V": 54.5, "PBE0-D3(BJ)": 50.7, "r²SCAN-D4": 40.7, "LC-ωPBE-D3(BJ)": 56.4, "CCSD(T)": 59.3, "ωB97M-V in C-PCM": 60.9}}, "a_third_path": {"mechanism": "associative: the centre takes a new group, and the bond breaks afterwards", "points": ["the reactants' complex", {"point": "saddle 5", "what": "Between the two ends of its descents, Si2–O7 forms.", "unstable_mode_per_cm": "98i", "that_mode_mostly_changes": ["Si2–O7"], "free_energy_at_25_C_kJ_per_mol": {"ωB97M-V": 63.5, "PBE0-D3(BJ)": 56.5, "r²SCAN-D4": 48.0, "LC-ωPBE-D3(BJ)": 65.3, "CCSD(T)": 69.0, "ωB97M-V in C-PCM": 73.7}, "energy_without_thermal_terms_by_ωB97M-V_kJ_per_mol": -18.8, "centre": "Si2", "centre's_charge": 1.8, "centre's_neighbours": [{"atoms": "Si2–N5", "group": "NH₃, which leaves", "length_ang": 1.894, "bond_order": 0.48, "charge": -0.77, "hydrogen_bonds_accepted": 0}, {"atoms": "Si2–N1", "group": "NH₂", "length_ang": 1.732, "bond_order": 0.74, "charge": -1.04, "hydrogen_bonds_accepted": 1, "angle_from_the_leaving_atom": 97}, {"atoms": "Si2–O3", "group": "O", "length_ang": 1.58, "bond_order": 1.0, "charge": -1.08, "hydrogen_bonds_accepted": 2, "angle_from_the_leaving_atom": 103}, {"atoms": "Si2–O4", "group": "OH", "length_ang": 1.643, "bond_order": 0.76, "charge": -0.94, "hydrogen_bonds_accepted": 0, "angle_from_the_leaving_atom": 95}, {"atoms": "Si2–O7", "group": "O(O)", "length_ang": 2.692, "bond_order": 0.12, "charge": -0.64, "hydrogen_bonds_accepted": 1, "angle_from_the_leaving_atom": 176}]}, "intermediate 2", "saddle 3", "the products' complex"], "barrier_at_25_C_kJ_per_mol": {"ωB97M-V": 63.5, "PBE0-D3(BJ)": 56.5, "r²SCAN-D4": 48.0, "LC-ωPBE-D3(BJ)": 65.3, "CCSD(T)": 69.0, "ωB97M-V in C-PCM": 73.7}}, "net_reaction": {"about": "That bond's reaction with the neutral reagent, between separate molecules in the continuum with no explicit water, each at 1 mol/L but for water, which is pure. Against eight measured equilibria, ωB97M-V's net reactions are 28 kJ/mol (109%) too favourable for the four in which HF replaces a borate's OH, and 6 (47%) off on average for the rest.", "smiles": "N[Si](N)(O)O + OO >> N + N[Si](O)(O)OO", "free_energy_at_25_C_kJ_per_mol": {"ωB97M-V": -27.3, "PBE0-D3(BJ)": -24.0, "r²SCAN-D4": -33.1, "LC-ωPBE-D3(BJ)": -21.7, "CCSD(T)": -27.7, "ωB97M-V in C-PCM": -32.7}, "energy_without_thermal_terms_by_ωB97M-V_kJ_per_mol": -28.4}, "other_saddles_or_held_points": {"about": "These are the structures' own B3LYP-D4 energies, with no thermal terms, above the reactants' complex. None is on the paths above.", "list": [{"between": ["intermediate 2", "an adduct"], "is_a_saddle": true, "energy_kJ_per_mol": 16.4, "changing_bonds_ang": ["O–H 1.17", "O–H 1.25"]}, {"between": ["intermediate 1", "an adduct"], "is_a_saddle": true, "energy_kJ_per_mol": 48.2, "changing_bonds_ang": ["N–H 1.20", "O–H 1.33"]}]}, "starts_in_the_search": 8621, "series": ["Si–NH₂, with NH₂ or OH on the centre, in which what changes is the number of OH groups on the centre", "Si(NH₂)(OH)₂–NH₂ with each etchant"], "structures_ang": {"the separate cluster": ["N -1.105 -0.636 -1.033", "Si 0.102 0.155 -0.137", "N -0.211 -0.137 1.510", "O 1.692 -0.255 -0.388", "O 0.032 1.710 -0.703", "H -1.386 -1.586 -0.805", "H -1.252 -0.430 -2.019", "H -1.145 -0.020 1.897", "H 0.505 0.013 2.217", "H 1.991 -1.107 -0.038", "H 0.778 2.294 -0.502"], "the reactants' complex": ["N 1.808 -1.990 0.458", "Si 0.465 -0.956 0.206", "O 0.454 0.269 1.226", "O 0.177 -0.707 -1.343", "N -1.077 -1.942 0.718", "O -2.833 0.045 -0.613", "O -2.169 0.160 -1.895", "O 2.020 2.288 0.583", "O 1.443 1.568 -2.117", "O -1.589 1.867 0.894", "H 1.976 -2.785 -0.153", "H 2.155 -2.170 1.398", "H -2.459 0.814 -0.091", "H 1.463 1.497 0.872", "H -1.123 -2.865 0.273", "H -1.152 -2.090 1.730", "H -1.223 -0.205 -1.697", "H 2.929 2.062 0.830", "H -1.915 -1.417 0.411", "H 1.714 1.923 -1.243", "H 0.976 0.721 -1.881", "H -0.772 1.281 1.039", "H -1.268 2.633 0.394"], "saddle 1": ["N 0.698 1.427 -1.671", "Si -0.451 1.437 -0.401", "O -1.280 2.847 -0.744", "O 0.178 1.724 1.099", "N -1.686 0.200 -0.361", "O 0.940 -0.776 0.187", "O 0.991 -0.795 1.653", "O -0.274 -2.940 -0.600", "O -1.723 -1.125 2.063", "O 3.447 -0.452 -0.457", "H 0.404 1.795 -2.574", "H 1.302 0.619 -1.789", "H -1.997 3.094 -0.143", "H 0.577 0.925 1.516", "H -1.414 -0.687 -0.786", "H -2.577 0.488 -0.768", "H 0.065 -1.045 1.900", "H 0.361 -3.436 -1.137", "H 0.233 -2.118 -0.288", "H -2.006 -0.554 2.793", "H -1.831 -0.567 1.237", "H 3.568 0.506 -0.527", "H 2.473 -0.569 -0.201"], "intermediate 1": ["N 0.488 1.100 0.912", "Si -0.954 0.119 0.669", "O -0.773 -0.780 2.165", "O -2.445 0.838 1.094", "N -0.889 -1.388 -0.241", "O -1.207 0.913 -1.002", "O -1.490 2.334 -0.894", "O 1.617 -2.474 -0.707", "O 0.986 0.860 -2.646", "O 2.692 0.086 -0.491", "H 0.479 2.014 0.461", "H 0.809 1.210 1.873", "H -0.650 -0.233 2.952", "H -2.703 0.694 2.014", "H -1.314 -1.378 -1.167", "H -1.248 -2.194 0.270", "H -2.175 2.333 -0.194", "H 1.792 -3.049 0.053", "H 0.714 -2.069 -0.522", "H 0.175 0.884 -2.080", "H 1.690 0.612 -2.009", "H 1.934 0.439 0.059", "H 2.474 -0.870 -0.569"], "saddle 2": ["N 0.206 -0.889 -1.731", "Si -0.384 0.595 -0.995", "O -1.742 1.472 -1.502", "O 0.535 1.318 0.227", "N -1.475 -0.347 0.216", "O 0.700 1.447 -2.209", "O 0.890 2.853 -1.872", "O -0.723 0.399 2.485", "O 0.843 -1.839 2.721", "O 1.979 -1.988 0.141", "H -0.458 -1.657 -1.823", "H 0.742 -0.808 -2.594", "H -1.526 2.138 -2.171", "H 0.184 1.202 1.136", "H -2.470 -0.205 0.036", "H -1.327 -1.358 0.209", "H 1.023 2.791 -0.901", "H -1.436 0.754 3.034", "H -1.190 0.032 1.458", "H 1.225 -1.866 1.816", "H 0.264 -1.038 2.724", "H 1.370 -1.576 -0.538", "H 2.770 -1.429 0.134"], "intermediate 2": ["N 0.077 -1.057 -1.786", "Si -0.540 0.248 -0.790", "O -2.173 0.677 -0.936", "O 0.300 0.938 0.415", "N -1.222 -1.180 0.486", "O 0.027 1.431 -2.053", "O 0.401 2.694 -1.417", "O -1.069 1.651 2.548", "O 2.049 -0.407 1.783", "O 2.340 -2.132 -0.414", "H -0.476 -1.911 -1.857", "H 0.402 -0.797 -2.716", "H -2.301 1.385 -1.583", "H -0.565 1.389 1.715", "H -1.901 -1.832 0.081", "H -0.454 -1.741 0.864", "H 0.565 2.334 -0.495", "H -1.882 2.064 2.223", "H -1.679 -0.736 1.286", "H 2.803 0.184 1.924", "H 1.376 0.141 1.254", "H 1.578 -1.763 -0.931", "H 2.344 -1.579 0.400"], "saddle 3": ["N 1.689 -0.637 0.452", "Si 0.322 -0.781 -0.623", "O -0.091 -2.334 -1.099", "O -0.898 0.235 -0.506", "N -0.682 -1.749 1.567", "O 0.449 -0.144 -3.212", "O 1.256 -0.256 -2.008", "O -0.952 2.020 -2.358", "O -1.527 1.517 1.657", "O 1.234 1.540 2.209", "H 1.792 -1.381 1.139", "H 2.586 -0.502 -0.017", "H 0.302 -2.591 -1.947", "H -1.661 -1.932 1.344", "H -0.298 -2.616 1.949", "H -0.676 -1.059 2.321", "H -0.023 0.721 -3.069", "H -0.961 1.382 -1.560", "H -0.384 2.759 -2.093", "H -1.299 1.005 0.808", "H -1.880 2.365 1.353", "H 0.261 1.641 2.112", "H 1.440 0.796 1.582"], "the products' complex": ["N 1.520 -1.420 -0.670", "Si 0.033 -0.521 -0.676", "O -0.605 -0.413 0.771", "O -0.950 -1.068 -1.872", "N -3.465 -0.062 -1.862", "O 0.431 1.017 -1.319", "O 1.280 1.789 -0.422", "O 1.050 -0.799 2.856", "O -0.703 2.125 1.409", "O 3.352 -0.367 1.166", "H 1.971 -1.536 -1.580", "H 1.461 -2.342 -0.233", "H -3.456 0.958 -1.948", "H -1.895 -0.698 -1.881", "H -3.940 -0.276 -0.982", "H -4.065 -0.413 -2.612", "H 0.629 2.091 0.269", "H 1.920 -0.644 2.436", "H 0.413 -0.679 2.097", "H -0.750 1.126 1.259", "H -0.357 2.232 2.308", "H 3.395 0.592 1.031", "H 2.729 -0.690 0.453"], "saddle 4": ["N 0.891 0.491 2.534", "Si 0.304 0.317 0.735", "O 1.506 -0.749 0.346", "O -1.163 -0.254 0.907", "N 0.522 1.960 0.294", "O -0.404 0.135 -1.789", "O -1.654 -0.608 -1.616", "O 1.374 -1.609 -2.256", "O -1.410 -2.599 2.094", "O -1.118 2.426 -2.786", "H 1.844 0.864 2.626", "H 0.887 -0.417 3.013", "H 1.518 -1.128 -0.566", "H -1.688 -0.586 -0.613", "H 1.373 2.435 0.590", "H 0.280 2.231 -0.656", "H -0.854 1.525 -2.396", "H 0.605 -0.925 -2.174", "H 0.948 -2.474 -2.345", "H -1.305 -1.714 1.627", "H 0.276 1.110 3.073", "H -1.003 -3.241 1.495", "H -1.728 2.808 -2.138"], "intermediate 3": ["N -0.925 -0.945 1.215", "Si -0.115 0.801 0.569", "O -1.474 1.519 1.283", "O -0.269 0.318 -0.973", "N 1.271 0.432 1.577", "O 0.672 2.386 0.139", "O 0.262 2.792 -1.206", "O -2.654 -0.467 -1.751", "O 2.710 -1.664 0.273", "O 0.944 -1.780 -1.904", "H -1.072 -1.006 2.226", "H -1.837 -1.087 0.773", "H -1.439 2.485 1.232", "H 0.472 -0.948 -1.559", "H 1.106 -0.022 2.475", "H 1.945 1.185 1.708", "H -0.345 -1.745 0.946", "H -3.268 0.232 -1.484", "H -1.749 -0.144 -1.442", "H 2.170 -1.788 -0.541", "H 2.245 -0.921 0.738", "H 1.339 -1.517 -2.747", "H 0.010 1.883 -1.547"], "saddle 5": ["N -0.411 -1.430 -0.635", "Si 0.544 -0.289 0.254", "O -0.099 1.116 0.580", "O 2.176 -0.410 0.104", "N 0.477 -1.195 1.916", "O 0.172 2.179 -1.799", "O 0.603 0.830 -2.193", "O -2.972 -1.373 0.644", "O 3.089 0.864 -2.079", "O -2.594 1.328 1.358", "H -0.093 -2.401 -0.609", "H -0.544 -1.158 -1.609", "H -0.011 1.997 -0.832", "H -2.971 -0.432 0.928", "H 1.002 -0.685 2.636", "H -0.486 -1.283 2.261", "H 2.610 0.056 -0.661", "H -2.111 -1.456 0.161", "H 0.869 -2.144 1.887", "H 3.384 1.767 -1.888", "H 2.034 0.920 -2.201", "H -3.031 1.925 0.733", "H -1.636 1.273 1.045"]}, "run_times": ["search by a learned potential (OrbMol-v2) plus a model of solvation, 4 runs (11 to 23 atoms): 45 to 1,491 s each on 16 vCPUs (AMD EPYC, Intel Xeon).", "convergence of saddles, with the descents to their ends, by B3LYP-D4 in C-PCM water, in PySCF, 7 runs (23 atoms): 226 to 590 s each on 8 vCPUs (AMD EPYC, Intel Xeon).", "relaxation of the lowest candidates by B3LYP-D4 in C-PCM water, in PySCF, 5 runs (23 atoms): 195 to 356 s each on 8 vCPUs (AMD EPYC).", "vibrations by B3LYP-D4 in C-PCM water, in PySCF, 10 runs (23 atoms): 451 to 569 s each on 16 vCPUs (AMD EPYC, Intel Xeon).", "def2-TZVPD single points in PySCF, in four functionals in SMD water, and in ωB97M-V also in C-PCM and a vacuum, 16 runs (4 to 23 atoms): 14 to 989 s each on 4 vCPUs (AMD EPYC, Intel Xeon).", "relaxation of the lowest candidates by B3LYP-D4 in C-PCM water, in PySCF, 5 runs (4 to 12 atoms): 19 to 139 s each on 4 vCPUs (AMD EPYC, Intel Xeon).", "vibrations by B3LYP-D4 in C-PCM water, in PySCF, 5 runs (4 to 12 atoms): 12 to 206 s each on 4 vCPUs (AMD EPYC).", "search by a learned potential (OrbMol-v2) plus a model of solvation, 2 runs (4 atoms): 14 to 60 s each on 4 vCPUs (AMD EPYC)."]}